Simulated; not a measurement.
{"formula": "ErAuAl", "space_group": "Pnma", "property": "surface energy and work function", "of": {"face": "(1 0 1)", "termination": "ErAu, with Er at 0.09 Å beneath it as cut"}, "method": {"name": "r²SCAN on a slab", "program": "our DFT code", "known_error": "In our r²SCAN tests, work functions were 0.2 eV too low on average and up to 0.7 (37 faces of 16 crystals), and five elements' mean surface energies within 21% of measurement; compounds' are untested."}, "notes": ["The surface stress is rough: in our test on one face of a metal, it went from 0.8 to 1.9 N/m with the mesh and the thickness.", "The cut breaks 13.0 Er–Al (3.19 to 3.29 Å), 13.0 Er–Au (2.99 to 3.14 Å), 4.3 Au–Al (2.65 Å) and 4.3 Er–Er (3.64 Å) bonds per nm², for the two new faces together.", "The slab is bare and stoichiometric. A learned potential (PET-OMat) chose its cut and starting positions, from which r²SCAN relaxed it. A reconstruction may have been missed, and no other thickness was tried.", "The values leave out spin–orbit coupling.", "The remaining notes are on the crystal's structure and ground state.", "Er is calculated as trivalent, with its 4f electrons held in the core, so their moment and levels are left out. Its PAW file is pslibrary's, regenerated with an added f projector that was set by agreement with VASP.", "The ground state's values with spin–orbit coupling are our DFT code's without it, plus the changes that VASP finds in r²SCAN, since our DFT code can't add it with our PAW files that hold 4f electrons in the core."], "values": {"surface_energy_J_per_m2": 1.25, "work_function_eV": 3.32, "tensile_surface_stress_averaged_over_directions_N_per_m": 0.2, "outer_atoms_move_out_from_slab_middle_A": {"Au": -0.32, "Er": -0.14}}, "structure": {"cell": {"a": 7.1, "b": 4.417, "c": 7.72}, "sites": [["Er", "4c", 0.0083, 0.25, 0.1987], ["Au", "4c", 0.2848, 0.25, 0.9057], ["Al", "4c", 0.1743, 0.25, 0.5783]], "relaxed_in": "r²SCAN", "starting_structure": "a calculated one from the Materials Project", "slab": {"atoms": 24, "thickness_A": 10.5, "surface_cell": {"a": 4.42, "b": 10.49, "gamma": 90.0}}}, "ground_state": {"method": "r²SCAN", "program": "our DFT code", "energy_above_hull_meV_per_atom": 0, "magnetic_order_without_4f_moments": "none"}, "run_times": {"this_property": ["The learned potential PET-OMat, first guess at the structure, which DFT may not use (12 atoms): 9 s on 4 vCPUs (Intel Xeon).", "The learned potential PET-OMat, screening and relaxations of candidate slabs, 3 runs (at most 112 atoms): from 33 s (1 face) to 4.8 min (13 faces) on 16 vCPUs (AMD EPYC), summing to 5.9 min.", "Our DFT code, r²SCAN relaxation in a fixed cell, 3 runs (24 atoms, cell with vacuum): from 32 s (45 k-points, 5 steps) to 57 s (54 k-points, 5 steps) on 16 vCPUs (Intel Xeon), summing to 2.4 min.", "Our DFT code, r²SCAN single point, 6 runs: from 23 s (12 atoms, 936 k-points) to 62 s (12 atoms, 1,014 k-points) on 16 vCPUs (Intel Xeon), summing to 4.3 min.", "Together these used 3.3 vCPU-hours.", "These runs were for 3 cuts of its faces together."]}}